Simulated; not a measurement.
{"formula": "Hf3Cu2Ge3", "space_group": "Cmcm", "property": "plasma frequency and Fermi velocity", "method": {"name": "r²SCAN", "program": "The DFT code and BoltzTraP2 26.3.1", "known_error": "In our tests on 28 metals, its plasma frequencies missed the measured ones by 13% in the median and were mostly too high, most of all in the magnets Fe and FeSn, at 1.7 and 2.6 times the measured."}, "notes": ["BoltzTraP2 interpolated the bands from 980 irreducible k-points. The sums over the Fermi surface are at 300 K, without spin–orbit coupling. The plasma frequency is Drude's, unscreened. All electrons are taken to have one mean free path λ, which isn't calculated. Correlations that make electrons heavier are left out."], "structure": {"cell": {"a": 3.861, "b": 10.12, "c": 13.391}, "sites": [["Hf", "4c", 0, 0.1358, 0.25], ["Hf", "8f", 0, 0.4357, 0.1164], ["Cu", "8f", 0, 0.2757, 0.6009], ["Ge", "4c", 0, 0.855, 0.25], ["Ge", "8f", 0, 0.1164, 0.0405]], "relaxed_in": "r²SCAN", "starting_structure": "a calculated one from the Alexandria database"}, "values": {"plasma_frequency_eV": 3.27, "rms_fermi_velocity_1e5_m_per_s": 3.95, "resistivity_times_mean_free_path_1e-16_ohm_m2": 19.4, "lowest_plasma_frequency_eV": 2.98, "highest_plasma_frequency_eV": 3.6, "resistivity_times_mean_free_path_along_best_axis_1e-16_ohm_m2": 15.8, "resistivity_times_mean_free_path_along_worst_axis_1e-16_ohm_m2": 22.5}, "ground_state": {"method": "r²SCAN", "program": "dft", "energy_above_hull_meV_per_atom": 27, "magnetic_order": "none"}, "notes_on_the_results": {"notes": ["The plasma frequency is 3.60 eV along b, 3.20 along c and 2.98 along a, with a root mean square of 3.27. On their own k-mesh, these sums have 0.43 states per eV and atom at the Fermi level.", "The resistivity times λ is 15.8 × 10⁻¹⁶ Ω m² along b, 21.2 along c and 22.5 along a, with a harmonic mean of 19.4."]}, "run_times": {"this_property": ["r²SCAN single point with band energies, 7 runs (16 atoms, 160 k-points): from 19 s (bands at 60 k-points) to 87 s (bands at 980 k-points) on 16 vCPUs, summing to 5.7 min.", "BoltzTraP2, band interpolation and Boltzmann transport, 4 runs (16 atoms, 8 bands): from 4 s (60 irreducible k-points) to 7 s (980 irreducible k-points) on 4 vCPUs (AMD EPYC), summing to 19 s.", "Together these used 92 vCPU-minutes."]}}